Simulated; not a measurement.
{"title": "A matched pair for the selective deposition of Ni: Ni(dmap)₂, with no inhibitor, on TiN(100) and on SiO₂", "precursor": "Ni(dmap)₂ [bis(1-dimethylamino-2-propoxo)nickel]", "co-reactant": "H₂ [hydrogen]", "series": ["Selective deposition: Ni(dmap)₂ [bis(1-dimethylamino-2-propoxo)nickel], with no inhibitor, on two surfaces. The first is each member in turn, and the second is amorphous SiO₂ with 4.1 OH per nm²", "Selective deposition: each precursor, with no inhibitor, on two surfaces. The first is bare TiN(100), and the second is amorphous SiO₂ with 4.1 OH per nm²"], "method": "Plane-wave PAW DFT, on periodic slabs. Learned potentials quenched any glass and proposed the poses and paths, and r²SCAN+rVV10 refined the lowest, so it gives the structures, bond lengths and charges. The other functionals' energies are single points on those structures, with hybrids only where the slab has a gap. A lower pose or path may exist, and only a few sorts of first reaction were searched.", "known_errors": "Such calculations failed our test of whether they predict a measured selectivity. A kinetic rule, which we fixed beforehand, turned their energies into a call of growth on one surface, on the other, or with no selectivity. It was right for 22 of 50 published cases (44%), where always saying “no selectivity” is right for 25. Of the 25 selective cases it got 6 and had 3 backwards, and it called 9 of the other 25 selective. Where all the functionals agreed it was right for 19 of 38. On 24 further cases it got 11, as does that same guess. This tests the slabs, the energies and that rule together, and says nothing of any one energy's accuracy. The simpler comparisons of rates that are given here weren't tested themselves, and neither they nor the methods' agreement should be read as a forecast of whether or where a film grows. Each surface is one small, ideal patch, which is taken to stay as it is. A rate is that of the most reactive site that was found, however scarce, so a face with few such sites can seem as reactive as one with many. Steps, grain boundaries, dirt, later reactions, the precursor's decomposition in the gas and the growth of nuclei are left out, so a ratio of first steps' rates isn't a film's selectivity. This method's transition states missed our check against measurements: r²SCAN+rVV10 put 18 of 19, mostly of small molecules on silicon and metals, lower against the gas than experiments do, and was off by 0.38 eV on average (76% of their mean size, or 3.7 decades in a rate at 250 °C), and rev-vdW-DF2 by 0.30 eV (59%). A second check judged r²SCAN+rVV10's mean errors by pass marks that we fixed beforehand. Its measurements are mostly of small molecules, and its desorptions mostly of weakly bound ones, near 200 K. The 55 free-energy barriers to desorption from metals were 22% off, mostly too high, which passes, but is no better than guessing one value for all (rev-vdW-DF2 was 30% off, mostly too low, and misses). Without Au and Ag r²SCAN+rVV10's error is 32%, which would miss. The 31 on bare oxides and graphite were 18% off, which passes (rev-vdW-DF2 was 29% off, and misses). The 20 prefactors of desorption were 1.5 decades off, mostly too high, which only just passes, but is no better than guessing one value for all. The 16 free-energy barriers to a first reaction on metals were 26% off, mostly too low, which misses (rev-vdW-DF2 was 26% off, mostly too low, and misses). The 14 free-energy barriers to a layer's decomposition on metals were 51% off, mostly too high, which misses, and is no better than guessing one value for all (rev-vdW-DF2 was 50% off, and misses). The worst was four times too high, in a perfect layer that left its fragments no free site, and 3 more layers gave no value. The 10 chances that a precursor reacts at a collision were 4.2 decades off, too high in 8, which misses, and is no better than guessing one value for all (rev-vdW-DF2 was 4.0 decades off, too high in 8, and misses). About half of those references are our estimates from the dose that saturates a face, whereas the calculation is for its best site. The 12 chances that H₂ or CH₄ reacts at a collision with a metal were 1.6 decades off, too high in 12, which passes (rev-vdW-DF2 was 1.0 decades off, too high in 10, and passes). The 43 full layers' densities were 27% off, which misses. On metals the outcome was right for 42 of 43 molecules that react on heating, and 18 of 27 that leave whole, which misses. Another 5 of its slowest cases hadn't ended. No rate was checked for a precursor of Mo, Ru or Hf, on a native oxide, or for any precursor on a layer. The SiO₂ slab isn't in its lowest form. The values here count from the slab as it was prepared, unless they say otherwise.", "definitions": "Energies are electronic ones, in eV, with no zero-point term. A binding energy, a top and a reaction energy count from the surface and the molecule apart, and are negative where they lie lower. A reaction's top is its highest saddle, or what stands in for one, and its products may lie higher still. Its barrier is that top above the whole molecule's bound state, as it's given. No barrier was searched between that state and the gas or a path's start, so the desorption barrier is taken as the binding's size. A reaction's values are those of the site where its path was followed, and its product may lie lower at another. A table of the fastest reaction's rates takes each method's own fastest at each temperature. A star marks what is bound to the surface, and ·H a molecule or ligand that has taken up a hydrogen.", "rates": {"about": "Rates are by transition-state theory, from each named method's energies on r²SCAN+rVV10's structures, with a value for each temperature. The spread is the range of the methods' logarithms. rev-vdW-DF2 and optB88-vdW are close kin, so their agreement shows little. Gases are ideal, with their translation, rigid rotation, symmetry number and spin. Calculated vibrations are r²SCAN+rVV10's harmonic ones, of the whole molecule and of the surface's light atoms that it engages. A small imaginary one counts as real, and any under 50 cm⁻¹ is raised to that. Estimated vibrations come from a rule of ours, which turns a gas's rigid motions into soft vibrations and is fitted to calculated ones, so their prefactors are only typical ones. On 919 calculated states, most of them outside that fit, it misses the free energy's thermal part by 12% on average (about 13-fold in a rate at 280 °C), and by far more with bulky ligands, so it's shifted to match a like calculated state where there is one. Every site is taken to cover 0.2 nm², to match the calculated one, to ignore its neighbours and to trap each molecule that strikes it while it's empty. Desorption follows from that by detailed balance. “At once” marks a constant over kT/h, about 10¹³ s⁻¹, where this theory fails and no spread is given. A reaction's rate is how fast an unreacted site is converted for good, if that were its only reaction. A product can fall back until its by-product leaves, or until a further step uses it up, which is assumed to take a second. Only the time that a site spends unreacted is counted, so a rate can exceed that step's. A reaction with no barrier, whose product lies below the bound molecule, is taken straight from the gas, with no wait as that molecule, so its rate is an upper limit. An H atom that splits off an arriving molecule on a metal is assumed not to return. The rate includes the wait for a molecule, so it can't exceed the collisions, and methods that all reach that limit may still differ on the barrier. Tunnelling, other conformers and a weakly bound molecule's free gliding are left out, so the spread isn't the whole error. These are single steps on an ideal face, and not rates of growth.", "celsius": [150, 250, 350], "pressures_Pa": {"precursor": 10, "co-reactant": 100}}, "surfaces": {"TiN(100)": {"is": "bare TiN(100)", "work_function_eV": {"r²SCAN+rVV10": 2.78}}, "SiO₂": {"is": "amorphous SiO₂ with 4.1 OH per nm²", "note": "This is one patch of 1.5 nm² of one glass, whose sites differ from each other and from other patches'. It has strained small rings, and hollows about 5 Å deep.", "slab's_band_edges_from_the_vacuum_eV": {"r²SCAN+rVV10": {"highest_filled": -8.15, "lowest_empty": -1.93}, "HSE06-D3(BJ)": {"highest_filled": -9.09, "lowest_empty": -1.75}}}}, "precursor_on_the_clean_surfaces": {"TiN(100)": {"cell": "1.78 nm², 160 atoms before the gas, 3×3 k-points and 540 eV", "doubts": ["Some of these results are doubtful; see the notes after them."], "whole_molecule": {"held_by": "2 bonds between its O and the face's Ti and 1 bond between its Ni and the face's N", "shortest_distances_Å": {"its O to the face's Ti": 1.93, "its Ni to the face's N": 1.85}, "its_most_stretched_bond": "Ni–N, by 83%", "bader_charge_of_the_bound_molecule_e": -0.88, "binding_energy_eV": {"r²SCAN+rVV10": -2.85, "rev-vdW-DF2": -2.57, "optB88-vdW": -2.93, "spread": "0.36 eV (13%)"}, "vibrations": "calculated", "desorption": {"log10_rate_constant_per_second": {"r²SCAN+rVV10": [-16.3, -9.9, -5.6], "rev-vdW-DF2": [-13.0, -7.2, -3.3], "optB88-vdW": [-17.2, -10.6, -6.2], "spread": [4.2, 3.4, 2.9]}}}, "fastest_reaction_by_r²SCAN+rVV10_at_250_C": {"equation": "Ni(dmap)₂ → NiC₅H₁₂NO* + C₅H₁₂NO*", "doubts": ["Some of these results are doubtful; see the notes after them."], "sort": "a reaction in which its Ni–N bond parts", "bader_charge_of_the_gas's_atoms_at_its_end_e": -0.93, "vibrations": "calculated", "notes_on_the_results": {"doubts": ["No barrier was found on the path to its product, so its rate is an upper limit.", "Its path starts from a shallow minimum 1.70 eV above the bound molecule in r²SCAN+rVV10, so a molecule that has settled needs at least that much.", "Its reaction energy is that of a lower form of the product, to which no way was calculated."]}}, "log10_rate_of_the_fastest_reaction_per_site_per_second": {"r²SCAN+rVV10": [4.2, 4.2, 4.1], "rev-vdW-DF2": [4.2, 4.2, 4.1], "optB88-vdW": [4.2, 4.2, 4.1], "spread": [0.0, 0.0, 0.0]}, "other_reactions": [{"equation": "Ni(dmap)₂ → Ni(dmap)* + dmap*", "doubts": ["Some of these results are doubtful; see the notes after them."], "notes_on_the_results": {"doubts": ["At 250 °C its product mostly falls back.", "Another proposed path, which might be lower, came to nothing in DFT.", "One of its bonds parts where no saddle was located, so its saddle is that of another stage."]}}, {"equation": "Ni(dmap)₂ → C₁₀H₂₃N₂NiO₂* + H*, by C–H scission, with the H going to the face's N", "doubts": ["Some of these results are doubtful; see the notes after them."], "notes_on_the_results": {"doubts": ["At 250 °C its product mostly falls back.", "Another proposed path, which might be lower, came to nothing in DFT."]}}], "notes_on_the_results": {"doubts": ["The bound molecule has a bond far longer than in the gas (Ni–N, by 83%), so it's only loosely called whole. Its binding, and the barriers that count from it, are those of a molecule that has already opened or partly come apart."]}}, "SiO₂": {"cell": "1.45 nm², 101 atoms before the gas, 1×1 k-points and 540 eV", "whole_molecule": {"held_by": "2 hydrogen bonds between its O and the face's H", "shortest_distances_Å": {"its O to the face's H": 1.37}, "bader_charge_of_the_bound_molecule_e": 0.19, "binding_energy_eV": {"r²SCAN+rVV10": -1.97, "rev-vdW-DF2": -1.84, "optB88-vdW": -2.22, "HSE06-D3(BJ)": -2.06, "ωB97M-V": -1.96, "spread": "0.38 eV (19%)"}, "vibrations": "calculated", "desorption": {"log10_rate_constant_per_second": {"r²SCAN+rVV10": [-3.7, 0.7, 3.6], "rev-vdW-DF2": [-2.1, 1.9, 4.7], "optB88-vdW": [-6.6, -1.7, 1.6], "HSE06-D3(BJ)": [-4.7, -0.1, 2.9], "ωB97M-V": [-3.6, 0.8, 3.7], "spread": [4.5, 3.6, 3.1]}}}, "fastest_reaction_by_r²SCAN+rVV10_at_250_C": {"equation": "O–H* + Ni(dmap)₂ → O–Ni(dmap)* + Hdmap", "doubts": ["Some of these results are doubtful; see the notes after them."], "sort": "exchange of its dmap with the face's O–H", "lengths_at_its_top_Å": {"O–H, parting": 1.06, "H–O, forming": 1.4, "Ni–O, forming": 2.52}, "barrier_eV": {"r²SCAN+rVV10": 0.46, "rev-vdW-DF2": 0.53, "optB88-vdW": 0.52, "HSE06-D3(BJ)": 0.25, "ωB97M-V": 0.33, "spread": "0.28 eV (61%)"}, "reaction_energy_with_the_by_product_in_the_gas_eV": {"r²SCAN+rVV10": -0.28, "rev-vdW-DF2": 0.06, "optB88-vdW": -0.13, "HSE06-D3(BJ)": -0.78, "ωB97M-V": -0.48, "spread": "0.84 eV (300%)"}, "desorption_barrier_of_the_by_product_eV": {"r²SCAN+rVV10": 1.54, "rev-vdW-DF2": 1.09, "optB88-vdW": 1.31, "HSE06-D3(BJ)": 1.32, "ωB97M-V": 1.59, "spread": "0.50 eV (32%)"}, "vibrations": "calculated and estimated", "notes_on_the_results": {"doubts": ["The total spin changes on its way, and that crossing wasn't calculated.", "Its top has no imaginary vibration among the atoms that were moved, so it's very flat, or needs more of the face to move."]}}, "log10_rate_of_the_fastest_reaction_per_site_per_second": {"r²SCAN+rVV10": [1.1, 4.0, 4.1], "rev-vdW-DF2": [-1.5, 2.6, 3.9], "optB88-vdW": [-3.7, 0.9, 3.7], "HSE06-D3(BJ)": [4.2, 4.2, 4.1], "ωB97M-V": [3.4, 4.1, 4.1], "spread": [7.9, 3.3, 0.4]}}}, "co_reactant_on_the_clean_surface": {"TiN(100)": {"cell": "1.16 nm², 104 atoms before the gas, 3×3 k-points and 510 eV", "whole_molecule": {"held_by": "no bond or hydrogen bond, going by distances", "shortest_distances_Å": {"its H to the face's Ti": 2.24}, "bader_charge_of_the_bound_molecule_e": -0.02, "binding_energy_eV": {"r²SCAN+rVV10": -0.18, "rev-vdW-DF2": -0.12, "optB88-vdW": -0.13, "spread": "0.06 eV (33%)"}, "vibrations": "calculated", "desorption": {"log10_rate_constant_per_second": {"r²SCAN+rVV10": ["at once", "at once", "at once"], "rev-vdW-DF2": ["at once", "at once", "at once"], "optB88-vdW": ["at once", "at once", "at once"]}}}, "fastest_reaction_by_r²SCAN+rVV10_at_250_C": {"equation": "H₂ → H* + H*, on the face's metal atoms", "doubts": ["Some of these results are doubtful; see the notes after them."], "sort": "scission of its H–H bond on the face's metal atoms", "lengths_at_its_top_Å": {"H–H, parting": 1.4}, "bader_charge_of_the_gas's_atoms_at_its_end_e": -1.01, "barrier_eV": {"r²SCAN+rVV10": 1.18, "rev-vdW-DF2": 1.27, "optB88-vdW": 1.26, "spread": "0.09 eV (8%)"}, "top_eV": {"r²SCAN+rVV10": 1.01, "rev-vdW-DF2": 1.16, "optB88-vdW": 1.13, "spread": "0.15 eV (15%)"}, "reaction_energy_eV": {"r²SCAN+rVV10": 0.34, "rev-vdW-DF2": 0.64, "optB88-vdW": 0.52, "spread": "0.30 eV (88%)"}, "vibrations": "calculated", "log10_prefactor_per_second_at_250_C": 12.2, "notes_on_the_results": {"doubts": ["By r²SCAN+rVV10 at 250 °C its H could return within a second, so its rate holds only if that H is carried off."]}}, "log10_rate_of_the_fastest_reaction_per_site_per_second": {"r²SCAN+rVV10": [-7.3, -5.1, -3.6], "rev-vdW-DF2": [-9.1, -6.6, -4.8], "optB88-vdW": [-8.8, -6.3, -4.6], "spread": [1.8, 1.5, 1.2]}, "other_reactions": [{"equation": "H₂ → H* + H*, with one H going to the face's N", "r²SCAN+rVV10": {"top_eV": 0.68, "reaction_energy_eV": 0.59}, "notes_on_the_results": {"doubts": ["At 250 °C its product mostly falls back."]}}]}}, "comparison": {"about": "These are calculated steps on ideal slabs, and no forecast of whether or where a film grows, even where the methods agree. A rule that we built on such steps called 22 of 50 published cases of selective deposition rightly (44%), where always saying “no selectivity” gets 25. What follows comes from the same states as the rates above. The precursor's uptake is how often an empty site gains it for at least a second. Where the bound molecule stays that long, every collision is assumed to count, less any that a calculated saddle before that state turns back. Otherwise it's the collisions times the chance of its likeliest reaction that leaves its central atom there. It has a range where a product can fall back or carry that atom off, or where the whole molecule, if it ignored its neighbours, would fill most sites but leaves within a second, as the further step that uses that state up takes a second or no time. Where r²SCAN+rVV10 has a by-product leave within that second, its calculated exit is the further step, and gives no range.", "log10_of_the_precursor's_uptake_on_TiN(100)_over_that_on_SiO₂": {"r²SCAN+rVV10": [0.0, 0.0, 0.0], "rev-vdW-DF2": [0.0, 0.1, 0.2], "optB88-vdW": [0.0, 0.0, 0.0], "spread": [0.0, 0.1, 0.2]}, "at_250_C": "By r²SCAN+rVV10, on TiN(100) the precursor binds by 2.9 eV and stays, and is assumed to be taken up at every collision, which is an upper limit, as any barrier on its way in is left out. On TiN(100) its bound state already has a bond far longer than in the gas, and so is partly reacted. On SiO₂ the precursor is taken up by reacting (O–H* + Ni(dmap)₂ → O–Ni(dmap)* + Hdmap), at about 10^4 s⁻¹. Its calculated uptake is within tenfold on the two by all 3 methods. It's over 1 s⁻¹ on both by all 3 methods."}}